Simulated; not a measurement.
{"formula": "La23Mg4Ni7", "space_group": "P6_3mc", "property": "relaxed structure and formation energy", "method": {"name": "r²SCAN", "program": "dft", "known_error": "On alloys and other crystals with few anions or none in our tests, it missed measured formation enthalpies by 0.05 eV per atom and volumes by 1.5% on average. Its competing phases and elements may have used any of our builds. Put on one zero, their energies agreed within 0.13 meV per atom in nine of ten, but about one magnetic run in fifty ended in another state."}, "notes": ["A learned potential took the relaxation's first steps, and DFT finished it. No distortion of lower symmetry was looked for, except any that an order of spins or orbitals brings, so the crystal may be unstable against one.", "The hull is built from a list of measured and predicted phases of these elements, in the same method. Most of those were relaxed by a learned potential and then loosely by DFT, which in a few left the potential's cell as it was.", "In our tests the cohesive energies of 22 transition metals missed by 0.4 eV per atom on average, and a compound carries its elements' errors in proportion.", "The states at the Fermi level are averaged over about 0.1 eV.", "A label such as La1 counts that element's sites, in the structure's order.", "The formation energy is relative to double hcp La, hcp Mg and ferromagnetic fcc Ni.", "Our list of phases has no other structure of this formula, so none was compared."], "values": {"formation_energy_eV_per_atom": -0.182, "energy_above_hull_meV_per_atom": 0, "cohesive_energy_eV_per_atom": 4.0, "band_gap_eV": 0.0, "states_at_fermi_level_per_eV_per_atom": 1.05, "unenhanced_sommerfeld_coefficient_mJ_per_K2_per_mol_of_atoms": 2.48, "density_g_per_cm3": 6.05, "volume_Å3_per_atom": 29.88, "magnetic_order": "none", "dimensions_of_bonding": 3, "is_polar": true, "nearest_neighbours_Å": {"La–Ni": 2.81, "Mg–Mg": 3.15, "La–La": 3.48}, "neighbours": {"La1 and La4": "3 Ni at 2.88 to 2.92 Å, 3 Mg at 3.60 to 3.69 Å and 9 La at 3.58 to 3.89 Å", "La2": "3 Ni at 2.99 Å and 12 La at 3.62 to 4.15 Å", "La3": "2 Ni at 2.85 Å (99° apart), 10 La at 3.48 to 3.90 Å and 1 Mg at 3.55 Å [2 more Ni at 3.75 Å]", "La5": "3 Ni (2 at 2.89 and 1 at 3.75 Å, the nearest two 155° apart), 2 Mg at 3.67 and 3.75 Å and 10 La at 3.74 to 3.89 Å", "La6": "2 Ni at 2.81 and 2.95 Å (155° apart), 2 Mg at 3.72 Å and 10 La at 3.79 to 3.87 Å", "La7": "11 La at 3.48 to 4.15 Å, 1 Mg at 3.55 Å and 2 Ni at 3.66 Å", "La8": "2 Ni at 3.38 and 3.65 Å, 2 Mg at 3.49 Å and 10 La at 3.58 to 3.86 Å", "La9": "3 Ni (2 at 3.00 and 1 at 3.08 Å) and 11 La at 3.73 to 3.87 Å", "Mg1 and Mg2": "3 Mg at 3.15 to 3.17 Å and 9 La at 3.49 to 3.75 Å [icosahedron]", "Ni1 and Ni2": "9 La (6 at 2.81 to 3.00 and 3 at 3.65 to 3.75 Å)", "Ni3": "7 La at 2.88 to 3.38 Å"}, "lowest_mixture_of_other_formulas": [{"formula": "La4MgNi", "space_group": "F-43m", "share_of_atoms": 0.706, "formation_energy_eV_per_atom": -0.164, "structure_is_from": "the Materials Project"}, {"formula": "La7Ni3", "space_group": "P6_3mc", "share_of_atoms": 0.294, "formation_energy_eV_per_atom": -0.2, "structure_is_from": "the Materials Project"}], "energy_above_that_mixture_meV_per_atom": -7}, "structure": {"cell": {"a": 10.117, "c": 22.922}, "sites": [["La", "2a", 0, 0, 0], ["La", "2b", "1/3", "2/3", 0.151], ["La", "6c", 0.1283, 0.8717, 0.1319], ["La", "6c", 0.2059, 0.7941, 0.2844], ["La", "6c", 0.2058, 0.7942, 0.7209], ["La", "6c", 0.207, 0.793, 0.4518], ["La", "6c", 0.2133, 0.7867, 0.9949], ["La", "6c", 0.4589, 0.5411, 0.8564], ["La", "6c", 0.4607, 0.5393, 0.5899], ["Mg", "2a", 0, 0, 0.2516], ["Mg", "6c", 0.1039, 0.8961, 0.8648], ["Ni", "2b", "1/3", "2/3", 0.3667], ["Ni", "6c", 0.1431, 0.8569, 0.5643], ["Ni", "6c", 0.4807, 0.5193, 0.2165]], "relaxed_in": "r²SCAN", "before_relaxation": {"source": "a calculated one from the Materials Project", "space_group": "P6_3mc", "cell": {"a": 10.115, "c": 22.888}, "sites": [["La", "2a", 0, 0, 0], ["La", "2b", "1/3", "2/3", 0.1476], ["La", "6c", 0.1281, 0.8719, 0.1332], ["La", "6c", 0.2058, 0.7942, 0.2835], ["La", "6c", 0.2064, 0.7936, 0.721], ["La", "6c", 0.2067, 0.7933, 0.45], ["La", "6c", 0.2127, 0.7873, 0.9951], ["La", "6c", 0.458, 0.542, 0.8572], ["La", "6c", 0.4605, 0.5395, 0.5884], ["Mg", "2a", 0, 0, 0.2511], ["Mg", "6c", 0.105, 0.895, 0.8647], ["Ni", "2b", "1/3", "2/3", 0.3654], ["Ni", "6c", 0.1433, 0.8567, 0.5645], ["Ni", "6c", 0.4802, 0.5198, 0.214]]}}, "notes_on_the_results": {"notes": ["The relaxed crystal is itself among the listed phases, one from the Materials Project, and the Materials Project or the COD lists a sample in its space group.", "No lower state came from starting with parallel or opposed spins. The relaxation ended with a net 0.26 μB in its cell of 68 atoms, which counts as only a trace, so the final run had no spin."]}, "run_times": {"relaxation_and_ground_state": ["The learned potential PET-OMat, first guess at the structure, which DFT may not use (68 atoms): 10 s on 4 vCPUs (Intel Xeon).", "r²SCAN single point, 14 runs: from 77 s (68 atoms, 32 k-points, light settings) to 10 min (68 atoms, 32 k-points, spin-polarised, light settings) on 16 vCPUs (AMD EPYC), summing to 77 min.", "r²SCAN relaxation, 2 runs (68 atoms, 32 k-points, spin-polarised, 5 steps): 11 to 13 min each on 16 vCPUs (AMD EPYC).", "r²SCAN single point with band energies (68 atoms, 32 k-points, bands at 40 k-points): 4.8 min on 16 vCPUs (AMD EPYC).", "Together these used 28 vCPU-hours."]}}